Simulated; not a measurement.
{"formula": "Sc2O2S", "space_group": "P6_3/mmc", "property": "Seebeck coefficient against doping and temperature", "of": {"carriers": "electrons"}, "method": {"name": "Boltzmann equation at a constant relaxation time, on r²SCAN's bands with spin–orbit coupling", "program": "The DFT code and BoltzTraP2 26.3.1", "known_error": "In our only tests with gaps over 1 eV in r²SCAN, on three oxides and TiCoSb, whose gaps reach 2.2 eV, it fell short of all 14 measured coefficients, typically by a third. Our checks add no k-points between the lines that a note describes, so a value can occasionally be off by several times what they show, above all where many bands cross near an edge, as in a supercell."}, "notes": ["Each mass is that of one parabolic band with as many electrons and the same conductivity or Seebeck coefficient.", "The values without an axis are for grains of all orientations side by side.", "While one sign of carrier conducts, the coefficient depends on how the relaxation time changes with energy, and not on its length. The second set of values has scattering in proportion to the density of states, which in doped crystals missed measurements by more, nearly always falling short, and sometimes had the wrong sign.", "The highest power factor is sought among the dopings of 10¹⁷ to 10²¹ per cm³ that give the coefficient the carriers' own sign, and leave the Fermi level within 0.5 eV of the gap.", "Doping only moves the Fermi level in the static crystal's bands, which is crude at 10²¹ per cm³. Phonon drag and polarons are left out, and whether the crystal can be so doped or so heated isn't calculated.", "The remaining notes are on the crystal's structure and ground state.", "The gap in r²SCAN is typically 20 to 30% too narrow, by our tests."], "structure": {"cell": {"a": 3.528, "c": 12.543}, "sites": [["Sc", "4f", "1/3", "2/3", 0.1065], ["O", "4f", "1/3", "2/3", 0.5652], ["S", "2b", 0, 0, 0.25]], "relaxed_in": "r²SCAN", "starting_structure": "a measured one from the Crystallography Open Database"}, "values": {"net_doping_per_cm3": [1e+18, 1e+19, 1e+20, 1e+21], "seebeck_coefficient_microvolt_per_K": {"300 K": [-529, -332, -151, -41], "600 K": [-620, -422, -230, -79], "900 K": [-674, -476, -281, -111]}, "seebeck_coefficient_with_scattering_by_density_of_states_microvolt_per_K": {"300 K": [-482, -287, -112, -21], "600 K": [-570, -372, -183, -42], "900 K": [-620, -422, -228, -63]}, "seebeck_coefficient_by_axis_microvolt_per_K": {"a": {"300 K": [-529, -333, -151, -42], "600 K": [-621, -423, -231, -80], "900 K": [-675, -477, -282, -113]}, "c": {"300 K": [-529, -332, -150, -41], "600 K": [-618, -420, -228, -75], "900 K": [-668, -470, -275, -103]}}, "conductivity_over_relaxation_time_1e18_per_ohm_m_s": {"300 K": [0.034, 0.34, 3.3, 29], "600 K": [0.032, 0.32, 3.2, 28], "900 K": [0.031, 0.31, 3.0, 27]}, "conductivity_over_relaxation_time_by_axis_1e18_per_ohm_m_s": {"a": {"300 K": [0.039, 0.39, 3.9, 34], "600 K": [0.038, 0.38, 3.7, 33], "900 K": [0.036, 0.36, 3.5, 32]}, "c": {"300 K": [0.023, 0.23, 2.3, 19], "600 K": [0.022, 0.22, 2.2, 18], "900 K": [0.02, 0.2, 2.0, 17]}}, "fermi_level_above_the_conduction_band_bottom_eV": {"300 K": [-0.09, -0.03, 0.05, 0.25], "600 K": [-0.24, -0.12, 0.01, 0.24], "900 K": [-0.42, -0.24, -0.05, 0.22]}, "conductivity_mass_in_electron_masses": {"300 K": [0.83, 0.83, 0.84, 0.97], "600 K": [0.87, 0.87, 0.88, 1.0], "900 K": [0.92, 0.92, 0.93, 1.0]}, "seebeck_mass_in_electron_masses": {"300 K": [1.3, 1.3, 1.3, 1.4], "600 K": [1.3, 1.3, 1.3, 1.4], "900 K": [1.3, 1.3, 1.3, 1.4]}, "highest_power_factor_over_relaxation_time_1e10_W_per_m_K2_s": {"300 K": 7.7, "600 K": 21, "900 K": 35}, "doping_at_that_power_factor_per_cm3": {"300 K": 1e+20, "600 K": 3e+20, "900 K": 6e+20}, "seebeck_coefficient_at_that_power_factor_microvolt_per_K": {"300 K": -136, "600 K": -140, "900 K": -148}, "gap_of_these_bands_eV": 2.33}, "ground_state": {"method": "r²SCAN", "program": "dft", "energy_above_hull_meV_per_atom": 0, "magnetic_order": "none"}, "notes_on_the_results": {"notes": ["The bands have a gap of 2.33 eV, against a gap of 2.36 eV without spin–orbit coupling.", "The sums count the calculated bands' states within 1.2 eV of the band edges, with BoltzTraP2's limit on the Fermi function's argument (fd._FD_XMAX) set to 60. For the second set, our script finds the mean squared velocity at each energy in bins of 0.005 meV, on up to eight randomly shifted k-meshes.", "BoltzTraP2 interpolated the bands from 174 k-points that symmetry leaves distinct, and misses further points near the edges by about 1 meV. The crystal's lattice planes lie up to 12.5 Å apart, so each k-point near a band edge was put on a line of 12 across the zone, at right angles to those planes. As a check, the sums were repeated with lines of half as many, and with a Fourier series that is smoother from one line to the next, each time with other random shifts. That changes the given tables of Seebeck coefficients and conductivities by 3% or less, with a coefficient's size taken as at least 86 μV/K and at most 500."]}, "run_times": {"this_property": ["r²SCAN+SOC single point with band energies, 2 runs (10 atoms, 98 k-points): 12 s (bands at 32 k-points) and 14 s (bands at 74 k-points) on 16 vCPUs (AMD EPYC).", "r²SCAN+SOC single point with band energies, 2 runs (10 atoms, 98 k-points): 13 s (bands at 13 k-points) and 92 s (bands at 101 k-points) on 4 vCPUs.", "BoltzTraP2, band interpolation and Boltzmann transport, 3 runs (10 atoms, 12 bands): from 22 s (174 irreducible k-points) to 23 s (120 irreducible k-points) on 4 vCPUs (Intel Xeon), summing to 68 s.", "Together these used 18 vCPU-minutes."]}}